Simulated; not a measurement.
{"formula": "ErZrSb", "space_group": "I4/mmm", "property": "Bader charges", "method": {"name": "r²SCAN, with Bader's analysis of the density", "program": "our DFT code", "known_error": "In our tests on ten compounds of lanthanides with 4f in the core, our DFT code's charge on the lanthanide was 0.03 to 0.08 e higher than VASP's, and no other element's differed by more."}, "notes": ["A Bader charge is not an oxidation state: in a salt it's usually smaller, and in an alloy it also counts how the atoms share the space.", "Our own script averages the atoms' charges, and gives any maximum of the density on a bond between two like atoms of a non-metal or metalloid to those atoms.", "Electrons between the atoms, as in an electride, count as an atom's unless the density has a maximum there.", "The values leave out spin–orbit coupling.", "The remaining notes are on the crystal's structure and ground state.", "Er is calculated as trivalent, with its 4f electrons held in the core, so their moment and levels are left out. Its PAW file is pslibrary's, regenerated with an added f projector that was set by agreement with VASP.", "The ground state's values with spin–orbit coupling are our DFT code's without it, plus the changes that VASP finds in r²SCAN, since our DFT code can't add it with our PAW files that hold 4f electrons in the core."], "caution": "The crystal's structure or ground state is in some doubt; see the notes after the results.", "values": {"mean_charges_e": {"Er": 1.4, "Zr": 0.57, "Sb": -1.97}, "mean_basin_volumes_Å3": {"Er": 18.5, "Zr": 20.1, "Sb": 35.8}}, "structure": {"cell": {"a": 4.252, "c": 16.484}, "sites": [["Er", "4e", 0, 0, 0.1761], ["Zr", "4c", 0, 0.5, 0], ["Sb", "4e", 0, 0, 0.3655]], "relaxed_in": "r²SCAN", "starting_structure": "a calculated one from the Materials Project"}, "ground_state": {"method": "r²SCAN", "program": "our DFT code", "energy_above_hull_meV_per_atom": 0, "magnetic_order_without_4f_moments": "ferromagnetic", "kind_of_order_is_decided_in_this_method": false}, "notes_on_the_results": {"notes": ["The remaining notes are on the crystal's structure and ground state.", "The magnetic order is undecided, since the lowest states are too close to rank with confidence. DFT often gives a metal weak moments, outside its 4f shells, that the real one lacks, so this one's may not be real."]}, "run_times": {"this_property": ["Our DFT code, r²SCAN single point with Bader charges (6 atoms, 576 k-points, spin-polarised): 41 s on 4 vCPUs (AMD EPYC)."]}}